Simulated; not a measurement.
{"material": "amorphous Si₅₀La₃₉Zr₁₁ oxide", "nominal_atomic_percent": {"La": 13.9, "O": 64.35, "Si": 17.83, "Zr": 3.92}, "how_its_cells_were_made": "The learned potential PET-MAD-S 1.6 cooled 6 melts of about 101 atoms (starting temperature 3600 to 4200 K) at 80 to 93 K/ps, with its pressure corrected to DFT's, to 45% of their starting temperature, and then to 300 K in a few ps. VASP, in r²SCAN+rVV10 without spin, then relaxed each glass's atoms and volume at 0 K. Springs kept the hot anions from pairing. So fast a quench leaves more disorder than a real glass has, and the composition may really crystallise or unmix.", "cell": "Number 1 of 6. One cell's values scatter about the glass's.", "atoms_in_the_cell": {"La": 14, "O": 65, "Si": 18, "Zr": 4}, "structure": {"method": "A learned potential's quench, last relaxed in r²SCAN+rVV10 by our DFT code.", "cubic_cell_side_angstrom": 11.241, "positions_angstrom": {"La": [[4.32, 5.36, 2.93], [10.54, 8.47, 3.37], [1.16, 3.08, 0.64], [5.47, 9.95, 4.13], [6.39, 9.08, 0.16], [10.77, 4.61, 4.08], [2.28, 1.67, 8.58], [7.01, 2.58, 3.56], [9.53, 3.26, 8.74], [0.71, 6.37, 9.05], [1.94, 10.45, 0.38], [9.41, 0.36, 1.26], [7.77, 10.8, 7.4], [3.32, 7.19, 6.3]], "O": [[4.32, 2.99, 3.83], [7.95, 1.44, 9.25], [3.46, 5.26, 4.98], [2.75, 7.25, 2.57], [11.1, 9.64, 5.91], [3.96, 9.05, 10.6], [4.61, 5.17, 7.36], [1.48, 8.15, 7.37], [7.75, 6.96, 10.82], [6.65, 8.47, 2.45], [1.56, 5.58, 7.02], [6.23, 7.09, 8.53], [2.72, 0.87, 3.47], [1.69, 1.11, 10.68], [8.61, 9.23, 9.36], [4.63, 1.81, 7.07], [0.99, 2.91, 3.3], [3.74, 6.67, 9.22], [0.43, 0.64, 7.49], [8.34, 4.46, 11.16], [8.04, 7.4, 4.37], [10.92, 3.81, 6.2], [6.98, 0.03, 0.03], [2.35, 5.0, 1.62], [5.86, 0.1, 8.85], [8.84, 9.37, 0.74], [9.24, 1.71, 3.6], [0.51, 0.75, 1.98], [10.23, 7.62, 7.59], [7.64, 6.03, 6.55], [5.27, 3.96, 1.07], [7.35, 0.38, 4.86], [2.3, 3.12, 6.53], [6.69, 5.83, 2.39], [0.56, 0.6, 4.74], [3.36, 10.97, 8.11], [3.66, 2.02, 1.35], [3.2, 3.41, 10.48], [5.48, 2.06, 10.51], [8.01, 3.47, 7.12], [3.23, 8.87, 4.56], [2.18, 7.2, 0.01], [10.43, 7.73, 10.54], [9.42, 5.62, 9.05], [5.73, 4.83, 9.73], [5.53, 10.55, 6.49], [9.9, 4.27, 1.85], [10.06, 2.42, 11.21], [8.99, 6.99, 2.14], [5.38, 0.82, 3.01], [1.31, 9.37, 2.57], [0.7, 3.7, 8.58], [10.84, 10.35, 10.77], [9.28, 10.39, 3.49], [7.9, 2.37, 1.43], [3.91, 9.66, 2.17], [9.58, 0.39, 5.97], [0.23, 6.69, 1.87], [6.16, 4.09, 5.33], [5.64, 7.6, 5.34], [0.07, 7.21, 5.15], [8.53, 4.37, 4.6], [0.13, 5.13, 10.95], [7.78, 8.54, 6.77], [4.89, 6.82, 0.37]], "Si": [[4.41, 2.91, 0.14], [1.05, 4.05, 7.0], [7.64, 4.47, 5.95], [2.79, 8.87, 3.02], [9.72, 9.2, 10.62], [6.61, 1.01, 10.04], [1.12, 1.3, 3.4], [7.17, 7.42, 5.77], [1.76, 6.48, 1.46], [0.1, 8.12, 6.52], [8.91, 0.4, 4.45], [7.54, 7.17, 2.82], [3.72, 7.48, 10.68], [4.75, 0.23, 7.56], [11.21, 0.03, 6.13], [4.01, 1.66, 2.92], [9.04, 3.32, 0.86], [5.15, 5.9, 8.69]], "Zr": [[4.22, 3.66, 5.99], [8.38, 7.22, 8.58], [6.5, 5.44, 0.19], [9.79, 6.09, 0.4]]}}, "density": {"method": "The volume that VASP's r²SCAN+rVV10 gave after the learned potential's quench.", "known_error": "It was 4% from the measured density (root mean square) in 45 oxide glasses and dense films.", "g_per_cm3": 4.51}, "thermal_conductivity": {"method": "Calculated by the harmonic theory of Allen and Feldman, in r²SCAN+rVV10 without spin, by our plane-wave PAW DFT code. That relaxed the cell's atoms again at its volume, to 0.003 eV/Å, and found its force constants by perturbation theory, at 500 eV and Γ. They were interpolated to 4×4×4 wavevectors, with the long-ranged forces of the Born charges. A mode's diffusivity sums its couplings to the others by the heat flux, and we gave that sum's delta function a Gaussian's standard deviation of 1.2 meV, which is four spacings of the lower half of the modes. The modes have Bose–Einstein statistics, and the structure is frozen at every temperature. Anharmonicity, the long free paths of sound waves, any electrons' heat and a film's interfaces are left out.", "known_error": "It usually reads low, and it failed its check on films. For about 55 bulk oxide glasses at room temperature, it gave a median 0.8 of the measured value, and 0.65 to 1.1 for eight in ten. About a quarter of those were measured as diffusivities, which we multiplied by our own heat capacities. For 19 oxide and nitride films the median was 0.8 too, but that range was 0.5 to 1.6, and it predicted the changes between one laboratory's films no better than assuming none. In–Zn and In–Ga–Zn oxides read 0.45 to 0.75, and no oxide of Hf or Zr could be checked. Other temperatures are nearly unchecked, and the cold values can be much lower still, as Si₃N₄'s was at 100 K.", "at_300_k_w_per_m_k": 0.625, "along_x_y_and_z_at_300_k_w_per_m_k": [0.617, 0.613, 0.646], "by_temperature_w_per_m_k": {"100 K": 0.347, "150 K": 0.457, "200 K": 0.532, "250 K": 0.586, "300 K": 0.625, "400 K": 0.679, "500 K": 0.712, "600 K": 0.733}}, "dielectric_response": {"method": "Perturbation theory in r²SCAN+rVV10 by our DFT code, on a shifted 2×2×2 mesh, with the ions' part from the harmonic modes at Γ. One soft mode can dominate that part in a cell.", "known_error": "These weren't themselves checked against measurements. In 356 oxide cells both constants were a median 2% above those of a method in VASP, whose static constant erred by about 25% against measured oxides. That one was 1.6 to 1.8 times too high for five of nine films with much La or Zr, and only 0.4 to 0.6 of the four highest measured constants, those of Nb₂O₅, SrTa₂O₆, LaLuO₃ and a bismuth borate.", "electronic_dielectric_constant": 3.29, "static_dielectric_constant": 14.2, "mean_born_charges_e": {"La": 4.05, "O": -2.07, "Si": 3.26, "Zr": 4.84}}, "run_times": ["r²SCAN+rVV10 relaxation, perturbation theory with a field and Allen–Feldman sums in our DFT code (101 atoms): 574 s on 16 vCPUs (AMD EPYC)."]}